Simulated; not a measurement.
{"formula": "Ca2LaGe4", "space_group": "Immm", "property": "plasma frequency and Fermi velocity", "method": {"name": "r²SCAN", "program": "The DFT code and BoltzTraP2 26.3.1", "known_error": "In our tests on 28 metals, its plasma frequencies missed the measured ones by 13% in the median and were mostly too high, most of all in the magnets Fe and FeSn, at 1.7 and 2.6 times the measured."}, "notes": ["BoltzTraP2 interpolated the bands from 554 irreducible k-points. The sums over the Fermi surface are at 300 K, without spin–orbit coupling. The plasma frequency is Drude's, unscreened. All electrons are taken to have one mean free path λ, which isn't calculated. Correlations that make electrons heavier are left out."], "structure": {"cell": {"a": 4.041, "b": 4.512, "c": 18.556}, "sites": [["Ca", "4i", 0, 0, 0.1825], ["La", "2b", 0, 0.5, 0.5], ["Ge", "4i", 0, 0, 0.3481], ["Ge", "4j", 0.5, 0, 0.4307]], "relaxed_in": "r²SCAN", "starting_structure": "a calculated one from the Alexandria database"}, "values": {"plasma_frequency_eV": 3.57, "rms_fermi_velocity_1e5_m_per_s": 5.13, "resistivity_times_mean_free_path_1e-16_ohm_m2": 20.9, "lowest_plasma_frequency_eV": 2.89, "highest_plasma_frequency_eV": 4.54, "resistivity_times_mean_free_path_along_best_axis_1e-16_ohm_m2": 14.0, "resistivity_times_mean_free_path_along_worst_axis_1e-16_ohm_m2": 30.5}, "ground_state": {"method": "r²SCAN", "program": "dft", "energy_above_hull_meV_per_atom": 36, "magnetic_order": "none"}, "notes_on_the_results": {"notes": ["The plasma frequency is 4.54 eV along a, 3.04 along b and 2.89 along c, with a root mean square of 3.57. On their own k-mesh, these sums have 0.45 states per eV and atom at the Fermi level.", "The resistivity times λ is 14.0 × 10⁻¹⁶ Ω m² along a, 25.5 along b and 30.5 along c, with a harmonic mean of 20.9."]}, "run_times": {"this_property": ["r²SCAN single point with band energies (7 atoms, 320 k-points, bands at 93 k-points): 22 s on 4 vCPUs (AMD EPYC).", "r²SCAN single point with band energies, 4 runs (7 atoms, 320 k-points): from 10 s (bands at 214 k-points) to 14 s (bands at 320 k-points) on 16 vCPUs (AMD EPYC), summing to 51 s.", "BoltzTraP2, band interpolation and Boltzmann transport, 3 runs (7 atoms, 4 bands): from 3 s (93 irreducible k-points) to 4 s (554 irreducible k-points) on 4 vCPUs, summing to 11 s.", "Together these used 16 vCPU-minutes."]}}